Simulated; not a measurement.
{"formula": "Zn4Te3Se", "space_group": "P-43m", "property": "point defect", "of": {"defect": "Zn vacancy"}, "method": {"name": "r²SCAN+rVV10 supercell at one k-point, searched from several starting structures in PBEsol, corrected for its size, and set against HSE06's band edges", "program": "VASP 6.6.1, with our DFT code for the band edges and the permittivity, our DFT code for the search for higher spins, and pydefect 0.10.1 for the correction", "known_error": "This sort of defect wasn't checked systematically, but donors' levels deeper than 0.1 eV were 0.4 eV from measured ones on average, and anion vacancies' 0.6 eV, and localised holes were up to 0.8 eV too deep; formation energies were 0.5 eV off for Schottky and Frenkel pairs, nearly all in halides, and a like calculation of neutral oxygen vacancies was 0.8 eV off."}, "notes": ["Charges from +4 to −2 were calculated, in a supercell of 48 atoms whose images lie 10.3 Å apart. There, at one mean-value k-point, away from Γ, VASP relaxed 27 defect structures with PBEsol, and then, with r²SCAN+rVV10, the best at each charge that the defect held. A relaxation stops, often at its first step in the second functional, once it is predicted to gain under 4 meV more in the first or 8 meV in the second, and that gain is counted. One that runs out of steps may have up to 50 meV left. The size correction (after Kumagai and Oba) uses a static permittivity of 10.2.", "At a charge of 0 or above, the vacancy's holes can bond the anions around it in many ways. So further starting structures brought those anions together, or moved one towards the empty site. The most promising new structures, if any, were also relaxed in r²SCAN+rVV10, and count where it finds them clearly lower. A still lower one isn't ruled out.", "The remaining notes are on the crystal's structure and ground state.", "The gap in r²SCAN+rVV10 is typically 20 to 30% too narrow, by our tests.", "With spin–orbit coupling a gap in r²SCAN+rVV10 is usually too narrow, so it needn't be nearer the real one than the gap without."], "caution": "Some of these results are doubtful; see the notes after them.", "values": {"host_band_gap_eV": 2.08, "stable_charges": null, "transition_levels": [{"charges": "0/-1", "above_valence_band_eV": null, "below_conduction_band_eV": null}, {"charges": "-1/-2", "above_valence_band_eV": 0.66, "below_conduction_band_eV": 1.43}], "formation_energy_with_fermi_level_at_valence_band_top_eV": {"+3": 2.47, "+2": 2.08, "+1": 2.07, "0": null, "-1": 2.07, "-2": 2.73}, "formation_energy_with_fermi_level_in_mid_gap_eV": 0.65, "growth_for_these_energies": {"favours_the_defect": "most", "chemical_potentials_from_elements_at_0_K_eV": {"Zn": -1.07}, "in_equilibrium_with": ["the phases into which the crystal would decompose, in its place", "elemental Te", "solid ZnTe from the Materials Project"]}, "opposite_growth": {"chemical_potentials_from_elements_at_0_K_eV": {"Zn": 0.0}, "in_equilibrium_with": ["the phases into which the crystal would decompose, in its place", "elemental Zn"], "adds_to_formation_energy_eV": 1.07}, "unpaired_electrons": {"0": null, "-1": 1, "-2": 0}}, "structure": {"cell": {"a": 5.974}, "sites": [["Zn", "4e", 0.2406, 0.2406, 0.2406], ["Te", "3c", 0, 0.5, 0.5], ["Se", "1a", 0, 0, 0]], "relaxed_in": "r²SCAN+rVV10", "starting_structure": "an ordered model of a disordered alloy, made by putting other elements into a structure from the Materials Project or the Crystallography Open Database and relaxing it with the learned potential PET-OMat"}, "ground_state": {"method": "r²SCAN+rVV10", "program": "our DFT code", "energy_above_hull_meV_per_atom": 18, "magnetic_order": "none"}, "notes_on_the_results": {"notes": ["Aligned by the mean electrostatic potential, HSE06's valence-band top lies 0.27 eV below r²SCAN+rVV10's, and its conduction-band bottom 0.24 eV above r²SCAN+rVV10's, whose gap is 1.58 eV with the supercell's settings. These values leave out spin–orbit coupling, which narrows the ground state's gap by 0.24 eV. Unless it is said below, a deep level stays put while those edges move, so its depth changes by that edge's shift.", "The level (0/−1) isn't settled, since if the localised hole comes out too deep, it comes out too near the valence band. At the level (−1/−2) the hole is localised on a single Te (one with 3 Zn neighbours), though it is at the point of spreading. Its energy is taken from the orbital that it empties, in the distorted cell with that orbital filled, since r²SCAN would spread it out, and moves with the valence-band top from r²SCAN to HSE06. In our tests holes that spread this far over their neighbours came out 0.2 to 0.3 eV too deep in a cell of the usual size. It isn't known whether the defect can turn positive.", "At a charge of −2, its nearest Se (at first 2.49 Å away) moves about 0.05 Å inwards, and its 3 nearest Te (at first 2.62 Å away) move about 0.2 Å inwards. At a charge of 0, with two unpaired electrons and 64% of the atoms' spin on three Te, its nearest Se (at first 2.49 Å away) moves about 0.05 Å inwards, and its 3 nearest Te (at first 2.62 Å away) move about 0.15 Å inwards. At a charge of −1 the defect has the localised hole. 43% of its orbital is on one Te, with 22% in all on two more Te nearby. The first Te's 3 bonds to Zn, of 2.58 Å, lengthen by between 0.04 and 0.08 Å. The Te moves 0.20 Å relative to those neighbours.", "At a charge of +2 it or the atoms near it can rearrange, but the best such structure that was found seems to miss being stable by 0.19 eV (which isn't settled) where it comes nearest: one Te atom nearby moves 1.9 Å towards the site, and then has 2 Te at 2.80 Å.", "These energies put the crystal 18 meV per atom above its competing phases of other formulas, which is within the functional's error, so it is taken as level with them, which narrows the chemical potentials' range or fixes them.", "Where a closed shell's last filled and first empty orbitals lay close in energy and were at least partly localised, our DFT code relaxed it in r²SCAN+rVV10 both without spin and as a triplet. For the charge of 0, where they lay 0.12 eV apart, the triplet was then relaxed in VASP too, and there it lies 0.11 eV lower than the closed shell, and so takes its place. So the spin at 0 is unsure in r²SCAN+rVV10. No state with opposed spins and no net moment was sought.", "The following capture's numbers are only for information, and aren't settled, since the carrier is loosely trapped, and in GaN such a one's emission came out 0.8 eV too low. At a charge of −1 the defect can capture an electron from the conduction-band bottom, which frees 1.43 eV. The atoms then move, by 3.6 amu^½ Å in mass-weighted distance, and give 0.24 eV to phonons, so the emission peaks at 1.19 eV. Of that relaxation, 0.08 eV is the correction for the cell's size, mostly for the ions' polarisation beyond it. The motion and its forces are only those within the cell. By the forces that set off that motion, the phonons' mean energy is 16 meV, and so the Huang–Rhys factor is 15. That makes the band 0.14 eV wide at half its height in the cold, and 0.26 eV at 300 K. The two states' parabolas cross 1.5 eV up, which is the classical barrier to capture without light. Any error in HSE06's gap passes into these energies.", "This method gives each carrier all of its band edge's move from r²SCAN to HSE06, or none of it, though a carrier may really take a part. Carriers that several atoms near the defect share are given none, which may leave the calculated state too low at a charge of +4, +3, +1 and 0. So the energy at a charge of 0 turns on that, and isn't settled. That leaves the list of stable charges and the level (0/−1) unsettled.", "These numbers aren't settled, and are only for information. The charges that came out stable are 0, −1 and −2. With the Fermi level at the valence-band top, the formation energy came out at 1.89 eV at a charge of 0. Counted from the valence-band top, the runs put the level (0/−1) at 0.18 eV.", "With the Fermi level at the valence-band top, the formation energy is 3.45 eV at a charge of +4. By these runs that charge is never stable, and in a larger cell the defect may not keep it.", "With the Fermi level less than 0.72 eV below the conduction-band bottom its energy is below zero, so it would form until it had pushed the Fermi level back.", "Each charge's spin was chosen at a k-point that splits degenerate levels, and in PBEsol unless another came close there or a triplet was run as above, so a higher one may be the true one. Only the nearest neighbours are listed, so longer bonds may be left out."]}, "run_times": {"this_property": ["Our DFT code, r²SCAN single point, 2 runs (8 atoms): 5 s (54 k-points) and 8 s (256 k-points) on 4 vCPUs (AMD EPYC 9R45).", "Our DFT code, r²SCAN single point with band energies, 3 runs (8 atoms): from 6 s (5×5×5 k-mesh, bands at 4 k-points) to 14 s (54 k-points, bands at 19 k-points) on 4 vCPUs, summing to 33 s.", "Our DFT code, HSE06 single point with band energies (8 atoms, 54 k-points, bands at 1 k-point): 15 s on 16 vCPUs (AMD EPYC).", "Our DFT code, r²SCAN DFPT Γ-point phonons, permittivity and Born charges with their ground state (8 atoms, 5×5×5 k-mesh, further k-points of its own for the field's response): 30 s on 16 vCPUs (AMD EPYC).", "pydefect, finite-size charge corrections, 33 runs: 2 to 3 s each on 4 vCPUs (Intel Xeon), summing to 68 s.", "Our DFT code, r²SCAN+rVV10 relaxation of a supercell's atoms, to compare its spins, 2 runs (47 atoms, 1 k-point): 78 s (1 step) and 5.9 min (spin-polarised, 3 steps) on 4 vCPUs (Intel Xeon).", "Its runs, timed or not, include those on the perfect crystal, and any on an element, but not those behind its hull of competing phases."]}}